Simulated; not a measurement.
{"formula": "HfTe3", "space_group": "P2_1/m", "property": "plasma frequency and Fermi velocity", "method": {"name": "r²SCAN+rVV10", "program": "The DFT code and BoltzTraP2 26.3.1", "known_error": "In our tests on 28 metals, its plasma frequencies missed the measured ones by 13% in the median and were mostly too high, most of all in the magnets Fe and FeSn, at 1.7 and 2.6 times the measured."}, "notes": ["BoltzTraP2 interpolated the bands from 1800 irreducible k-points. The sums over the Fermi surface are at 300 K, without spin–orbit coupling. The plasma frequency is Drude's, unscreened. All electrons are taken to have one mean free path λ, which isn't calculated. Correlations that make electrons heavier are left out."], "structure": {"cell": {"a": 5.891, "b": 3.918, "c": 10.19, "beta": 98.04}, "sites": [["Hf", "2e", 0.2102, 0.25, 0.3334], ["Te", "2e", 0.0718, 0.25, 0.8291], ["Te", "2e", 0.5926, 0.25, 0.8346], ["Te", "2e", 0.7367, 0.25, 0.4487]], "relaxed_in": "r²SCAN+rVV10", "starting_structure": "a calculated one from the Materials Project"}, "values": {"plasma_frequency_eV": 3.61, "rms_fermi_velocity_1e5_m_per_s": 6.9, "resistivity_times_mean_free_path_1e-16_ohm_m2": 30.0, "lowest_plasma_frequency_eV": 0.79, "highest_plasma_frequency_eV": 5.77, "resistivity_times_mean_free_path_along_best_axis_1e-16_ohm_m2": 13.7, "resistivity_times_mean_free_path_along_worst_axis_1e-16_ohm_m2": 321}, "ground_state": {"method": "r²SCAN+rVV10", "program": "dft", "energy_above_hull_meV_per_atom": 13, "magnetic_order": "none"}, "notes_on_the_results": {"notes": ["The plasma frequency is 5.77 eV along a, 2.30 along b and 0.79 normal to the ab plane, with a root mean square of 3.61.", "The resistivity times λ is 13.7 × 10⁻¹⁶ Ω m² along a, 42.4 along b and 321 normal to the ab plane, with a harmonic mean of 30.0."]}, "run_times": {"this_property": ["r²SCAN+rVV10 single point with band energies, 7 runs (8 atoms, 192 k-points): from 9 s (bands at 102 k-points) to 67 s (bands at 1,800 k-points) on 16 vCPUs, summing to 3.7 min.", "BoltzTraP2, band interpolation and Boltzmann transport, 4 runs (8 atoms): from 5 s (6 bands, 102 irreducible k-points) to 17 s (7 bands, 1,800 irreducible k-points) on 4 vCPUs (AMD EPYC), summing to 34 s.", "Together these used 62 vCPU-minutes."]}}